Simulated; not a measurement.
{"formula": "Ba2Sn3O8", "space_group": "C2/m", "property": "point defect", "of": {"defect": "K on Ba's site"}, "method": {"name": "r²SCAN supercell at one k-point, searched from several starting structures in PBEsol, relaxed in VASP, given its energies by single points in our DFT code, corrected for its size, and set against HSE06's band edges", "program": "VASP 6.6.1 for the supercells' structures, with our DFT code for their energies, our DFT code for the band edges and the permittivity, and pydefect 0.10.1 for the correction", "known_error": "Twenty-four acceptors' levels were 0.26 eV from measured ones on average, and mostly too deep, and localised holes were up to 0.8 eV too deep; formation energies were 0.5 eV off for Schottky and Frenkel pairs, nearly all in halides, and a like calculation of neutral oxygen vacancies was 0.8 eV off. All those tests but the oxygen vacancies' had VASP's energies for the supercells, and not our DFT code's. The cells weren't relaxed again in our DFT code, which would usually change the energies only slightly. A capture's relaxation and emission peak are more sensitive to that."}, "notes": ["Charges from +3 to −1 were calculated, in a supercell of 65 atoms whose images lie 10.2 Å apart. There, at one mean-value k-point, away from Γ, VASP relaxed 15 defect structures with PBEsol, and then, with r²SCAN, the best at each charge that the defect held. A relaxation stops, often at its first step in the second functional, once it is predicted to gain under 4 meV more in the first or 8 meV in the second, and that gain is counted. One that runs out of steps may have up to 50 meV left. The size correction (after Kumagai and Oba) uses a static permittivity of 9.3 to 10.4 by axis.", "This K has no valence electron left to give once the defect's charge is −1, so at +1 the further holes are on the host's atoms. Only the nearest neighbours are listed, so longer bonds may be left out. HSE06 often makes so wide a gap too narrow, by a few tenths of an eV or, in the widest, by over 2 eV, so levels may lie further from one edge or both than is given, and one just inside the true gap may be missed. The edges' error also passes into the formation energies of charged states, and of those with a shallow or localised carrier.", "The remaining notes are on the crystal's structure and ground state.", "The gap in r²SCAN is typically 20 to 30% too narrow, by our tests."], "caution": "Some of these results are doubtful; see the notes after them.", "structure": {"cell": {"a": 12.628, "b": 6.49, "c": 5.475, "beta": 110.01}, "sites": [["Ba", "4i", 0.2822, 0, 0.832], ["Sn", "2a", 0, 0, 0], ["Sn", "4h", 0, 0.2594, 0.5], ["O", "4i", 0.0914, 0, 0.4031], ["O", "4i", 0.3966, 0, 0.5215], ["O", "8j", 0.0929, 0.2169, 0.8853]], "relaxed_in": "r²SCAN", "starting_structure": "a calculated one, made by putting other elements into a structure from the Materials Project or the Crystallography Open Database and relaxing it with the learned potential PET-OMat"}, "values": {"host_band_gap_eV": 3.87, "stable_charges": [1, 0, -1], "transition_levels": [{"charges": "+1/0", "above_valence_band_eV": null, "below_conduction_band_eV": null}, {"charges": "0/-1", "above_valence_band_eV": 1.16, "below_conduction_band_eV": 2.71, "kind": "hole localised at the defect"}], "formation_energy_with_fermi_level_at_valence_band_top_eV": {"+1": null, "0": 1.5, "-1": 2.65}, "formation_energy_with_fermi_level_in_mid_gap_eV": 0.72, "growth_for_these_energies": {"favours_the_defect": "most", "chemical_potentials_from_elements_at_0_K_eV": {"K": -2.35, "Ba": -5.61}, "in_equilibrium_with": ["the phases into which the crystal would decompose, in its place", "O₂ gas at 1000 K and 1 bar", "solid SnO₂ from the Materials Project", "solid BaSnO₃ from the Materials Project", "solid K₂Sn₃O₇ from the Materials Project"]}, "unpaired_electrons": {"+1": null, "0": 1, "-1": 0}, "capture_of_a_carrier": {"charge_before": 0, "captures": "electron", "zero_phonon_line_eV": 2.71, "relaxation_energy_eV": 1.22, "mean_phonon_energy_meV": 51, "huang_rhys_factor": 24.0, "classical_barrier_to_nonradiative_capture_eV": 0.46, "emission_peak_if_radiative_eV": 1.49, "emission_width_at_300_K_eV": 0.67}}, "ground_state": {"method": "r²SCAN", "program": "our DFT code", "energy_above_hull_meV_per_atom": 46, "magnetic_order": "none"}, "notes_on_the_results": {"notes": ["Aligned by the mean electrostatic potential, HSE06's valence-band top lies 0.79 eV below r²SCAN's, and its conduction-band bottom 0.24 eV above r²SCAN's, whose gap is 2.83 eV with the supercell's settings. These values leave out spin–orbit coupling, which hardly changes the ground state's gap. Unless it is said below, a deep level stays put while those edges move, so its depth changes by that edge's shift.", "The formation energies and levels are from single points in our DFT code with r²SCAN, at the same k-point, on the structures that VASP relaxed: the perfect cell's and the defect's at charges of +2, +1, 0 and −1, and also as the trapped hole distorts it. The elements' energies are our DFT code's too, as the chemical potentials are. The structures, the spins, the orbitals that decide which states count and the relaxation that follows a capture are VASP's. So are r²SCAN's own gap and band edges above, and the energy by which the perfect crystal traps a carrier, which therefore compares only roughly with the energies here.", "The level (+1/0) isn't settled, since if the localised hole comes out too deep, it comes out too near the valence band. At the level (0/−1) the hole is localised on a single O (one with 1 Ba, 1 K and 2 Sn neighbours). Its energy is taken from the orbital that it empties, in the distorted cell with that orbital filled, since r²SCAN would spread it out, and moves with the valence-band top from r²SCAN to HSE06.", "At a charge of −1, it has 6 O at 2.62 to 2.96 Å, where Ba had 6 O at 2.57 to 2.87 Å. At a charge of +1, it has 6 O at 2.59 to 2.94 Å, where Ba had 6 O at 2.57 to 2.87 Å, and one O atom has moved 1.5 Å off its site, and two O have formed a bond of 1.53 Å. At a charge of 0 the defect has the localised hole. 64% of its orbital is on one O, with 25% on another O nearby. The first O's 2 bonds to Sn, of 2.03 Å, lengthen by between 0.06 and 0.12 Å, its bond to K, of 2.63 Å, lengthens by 0.08 Å, and its bond to Ba, of 2.81 Å, hardly changes. Farther out, one O at 2.82 Å moves most, by 0.24 Å inwards.", "These energies put the crystal 46 meV per atom above its competing phases of other formulas, so it is taken as level with them, which narrows the chemical potentials' range or fixes them.", "At a charge of 0 the defect can capture an electron from the conduction-band bottom, which frees 2.71 eV. The atoms then move, by 3.5 amu^½ Å in mass-weighted distance, and give 1.22 eV to phonons, so the emission peaks at 1.49 eV. Of that relaxation, 0.34 eV is the correction for the cell's size, mostly for the ions' polarisation beyond it. The motion and its forces are only those within the cell. By the forces that set off that motion, the phonons' mean energy is 51 meV, and so the Huang–Rhys factor is 24. That makes the band 0.59 eV wide at half its height in the cold, and 0.67 eV at 300 K. The two states' parabolas cross 0.46 eV up, which is the classical barrier to capture without light. Any error in HSE06's gap passes into these energies. Stiff modes rule the phonons' mean energy, so the Huang–Rhys factor is a lower bound. In our tests in GaN, this method's emission peaks were 0.15 to 0.9 eV too low.", "By this method a hole also traps itself in the perfect crystal, by 0.63 eV, so no more than the rest of its depth binds it to the defect.", "O₂ is taken as no richer than at 1000 K and 1 bar, and all else is at 0 K. With the Fermi level less than 1.21 eV below the conduction-band bottom its energy is below zero, so it would form until it had pushed the Fermi level back.", "With two or more holes, this defect may have a lower structure than the search found, since two O atoms can then bond, and not every pair was tried. So the values that this is likeliest to change aren't given, and the others are for the structures that were found."]}, "run_times": {"this_property": ["Our DFT code, r²SCAN single point, 7 runs: from 6 s (13 atoms, 48 k-points) to 60 s (65 atoms, 1 k-point, spin-polarised, charged cell) on 4 vCPUs, summing to 3.6 min.", "Our DFT code, HSE06 single point with band energies (13 atoms, 48 k-points, bands at 3 k-points): 82 s on 16 vCPUs (AMD EPYC).", "Our DFT code, r²SCAN single point with band energies, 2 runs (13 atoms, 100 k-points): 12 s (bands at 15 k-points) and 16 s (bands at 4 k-points) on 4 vCPUs.", "Our DFT code, r²SCAN DFPT Γ-point phonons, permittivity and Born charges with their ground state (13 atoms, 48 k-points, further k-points of its own for the field's response): 29 s on 16 vCPUs (AMD EPYC).", "pydefect, finite-size charge corrections, 27 runs: 2 to 3 s each on 4 vCPUs (AMD EPYC), summing to 63 s.", "Its runs, timed or not, include those on the perfect crystal, and any on an element, but not those behind its hull of competing phases."]}}